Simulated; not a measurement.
{"formula": "K5OCl", "space_group": "C2/c", "property": "orbital make-up of the electronic states", "method": {"name": "r²SCAN+rVV10, with Löwdin's projections of the states", "program": "our DFT code", "known_error": "In our tests on 61 crystals, our DFT code and VASP agreed within 0.05 eV on a centre and 1 point on a share nine times in ten, but another choice of orbitals often changes a share by 10 to 60% of itself, and typically moves a centre by 0.1 eV, or by 0.3 for an early metal's d and 0.7 for a metal's p."}, "notes": ["Our DFT code projects the states on free atoms' orbitals, made orthogonal by Löwdin's method, and our own script averages over energy, so counts and shares are approximate.", "A shell's centre is the mean energy of the middle 80% of its filled states, over all its element's atoms, and its marks are the means around their 10% and 90% points. Its count includes its share of the bonds, so a formally empty shell has one too.", "What a shell has below the lowest energy that is counted, as in the 2s bands of N, O and F, is left out, so its count can be short.", "Energies are from the Fermi level, and states are counted down to −12 eV, or −17 for K 3p. A shell may have gaps between its marks, so its centre is a mean and needn't be a level. Weight in a distant band can pull a mark far out, and the centre too.", "Densities of states are of both spins, and are converged to about 5%, except beside narrow peaks and in dips. Those at the Fermi level are averaged over about 0.1 eV, so beside a steep edge they take in its tail.", "The empty d shell of K isn't projected on, though those of Ca, Sr and Ba are. So the other atoms' figures take in part of that weight, and can read up to about a fifth higher than they would beside one of those three."], "caution": "Some of these results are doubtful; see the notes after them.", "structure": {"cell": {"a": 12.947, "b": 8.818, "c": 10.326, "beta": 113.71}, "sites": [["K", "4e", 0, 0.0718, 0.25], ["K", "8f", 0.0162, 0.2866, 0.9681], ["K", "8f", 0.2233, 0.0207, 0.6157], ["O", "4a", 0, 0, 0], ["Cl", "4e", 0, 0.4381, 0.25]], "relaxed_in": "r²SCAN+rVV10", "starting_structure": "a calculated one from the Alexandria database"}, "values": {"filled_shells": {"K 3p": {"electrons_per_atom": 5.9, "centre_eV": -15.64, "lower_mark_eV": -15.9, "upper_mark_eV": -15.2}, "O 2p": {"electrons_per_atom": 5.4, "centre_eV": -1.99, "lower_mark_eV": -2.1, "upper_mark_eV": -1.7}, "Cl 3p": {"electrons_per_atom": 5.8, "centre_eV": -5.36, "lower_mark_eV": -5.4, "upper_mark_eV": -5.3}}, "states_at_the_fermi_level_per_eV_per_atom": 0.3, "mean_states_per_eV_per_atom_in_ranges_from_the_fermi_level": {"−1.5 to 0 eV": 0.19, "−0.3 to 0 eV": 0.3, "0 to 0.3 eV": 0.34, "0 to 1.5 eV": 0.4}, "shares_at_the_fermi_level_percent": {"O 2p": 5, "Cl 3p": 2, "the rest": 93}, "states_at_the_fermi_level_per_eV_per_atom_of_its_element": {"O 2p": 0.1, "Cl 3p": 0.043}}, "ground_state": {"method": "r²SCAN+rVV10", "program": "our DFT code", "energy_above_hull_meV_per_atom": 71, "magnetic_order": "none"}, "notes_on_the_results": {"notes": ["Within 1.5 eV of the Fermi level the density of states, per eV and atom and averaged over about 0.1 eV, is highest (0.51) at +1.20 eV. Within 1.5 eV of the Fermi level it is lowest (0.040) at −1.45 eV.", "The rest of the states lies in shells that aren't named, such as most elements' outer s, or in no orbital, as between the atoms. At the Fermi level it is so large that the named shells are a poor description. Most metals' empty p shells aren't projected on, so their neighbours' counts and shares take in part of that weight."]}, "run_times": {"this_property": ["Our DFT code, r²SCAN+rVV10 single point with density of states (14 atoms, 100 k-points, 700-point k-mesh for the density of states): 2.2 min on 16 vCPUs (Intel Xeon)."]}}